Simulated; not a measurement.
{"formula": "K2CdO2", "space_group": "Pbcn", "property": "point defect", "of": {"defect": "K vacancy"}, "method": {"name": "HSE06 supercell at one k-point, with the atoms held where r²SCAN left them after a search in PBEsol, and corrected for its size", "program": "VASP 6.6.1, with our DFT code for the band gap and the permittivities, and pydefect 0.10.1 for the correction", "known_error": "This sort of defect wasn't checked systematically, but donors' levels deeper than 0.1 eV were 0.3 eV from measured ones on average, and anion vacancies' 0.5 eV; it binds localised holes less deeply than our study in r²SCAN, by up to 2 eV in the widest gaps."}, "notes": ["Charges from +1 to −1 were calculated, in a supercell of 80 atoms whose images lie 12.3 Å apart. There, at one mean-value k-point, away from Γ, VASP relaxed five defect structures with PBEsol, and then, with r²SCAN, the best at each charge that the defect held. A relaxation stops, often at its first step in the second functional, once it is predicted to gain under 4 meV more in the first or 8 meV in the second, and that gain is counted. One that runs out of steps may have up to 50 meV left. The size correction (after Kumagai and Oba) uses a static permittivity of 8.4 to 11.5 by axis.", "The remaining notes are on the crystal's structure and ground state.", "The gap of an oxide of Zn, Cd, In or tetravalent Sn in r²SCAN is often half the real one."], "caution": "Some of these results are doubtful; see the notes after them.", "structure": {"cell": {"a": 9.974, "b": 6.173, "c": 6.196}, "sites": [["K", "8d", 0.1554, 0.102, 0.1087], ["Cd", "4c", 0, 0.5388, 0.25], ["O", "8d", 0.0992, 0.3003, 0.4794]], "relaxed_in": "r²SCAN", "starting_structure": "a measured one from the Crystallography Open Database"}, "values": {"host_band_gap_eV": 2.73, "stable_charges": [0, -1], "further_charges_may_be_stable": true, "transition_levels": [{"charges": "0/-1", "above_valence_band_eV": 0.61, "below_conduction_band_eV": 2.12}]}, "ground_state": {"method": "r²SCAN", "program": "our DFT code", "energy_above_hull_meV_per_atom": 0, "magnetic_order": "none"}, "notes_on_the_results": {"notes": ["VASP then ran HSE06 on two of the defect's structures and on the perfect cell, with the atoms held. Those are the states that were stable in r²SCAN or might become so, and the hybrid hasn't tested any other charge. The valence-band top is the perfect cell's highest level, moved by r²SCAN's step from its k-point to the true top, and the gap of 2.7 eV is HSE06's by our DFT code.", "As the Fermi level rises through the gap, the defect's charge goes from 0 to −1. (0/−1) lies 0.61 eV above the valence-band top and 2.12 eV below the conduction-band bottom. No positive state was found to be stable in the gap (but no starting structure put a second hole into the first one's distortion).", "Counting from the valence-band top, the study from r²SCAN's energies, in the same gap, has (0/−1) at 1.04 eV. That study's energy at a charge of 0 isn't plain r²SCAN's, whose self-interaction tends to spread a carrier. The trapped hole's energy is taken from its orbital, as calculated in the same structure without that carrier.", "At a charge of −1, its 4 nearest O (at first 2.65 to 2.87 Å away) move about 0.15 Å outwards. At a charge of 0, with one unpaired electron and 93% of the atoms' spin on two O, its 4 nearest O (at first 2.65 to 2.87 Å away) move about 0.15 Å outwards.", "With self-interaction taken out, the study in r²SCAN traps a hole 1.04 eV from the valence-band top, at a charge of 0. Methods can differ by half an eV or more on such a carrier, even on one structure.", "HSE06 often makes so wide a gap too narrow, by a few tenths of an eV or, in the widest, by over 2 eV, so levels may lie further from one edge or both than is given, and one just inside the true gap may be missed.", "The remaining notes are on the crystal's structure and ground state.", "Learned potentials relaxed some other structures of this formula and put them higher, and DFT didn't calculate them, so one may still be lower."]}, "run_times": {"this_property": ["Our DFT code, r²SCAN single point (20 atoms, 24 k-points): 21 s on 4 vCPUs (Intel Xeon).", "Our DFT code, HSE06 single point (20 atoms, 24 k-points): 69 s on 16 vCPUs (AMD EPYC).", "Our DFT code, r²SCAN single point with band energies (20 atoms, 75 k-points, bands at 4 k-points): 37 s on 4 vCPUs (Intel Xeon).", "Our DFT code, r²SCAN DFPT Γ-point phonons, permittivity and Born charges with their ground state (20 atoms, 36 k-points, further k-points of its own for the field's response): 97 s on 16 vCPUs (AMD EPYC).", "pydefect, finite-size charge corrections, 12 runs: 2 s each on 4 vCPUs (AMD EPYC), summing to 24 s.", "Its runs, timed or not, include those on the perfect crystal, and the semilocal search for the defect's structures."]}}